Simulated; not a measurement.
{"formula": "C9H16O4", "space_group": "P-1", "property": "effective masses", "method": {"name": "r²SCAN+rVV10 without spin–orbit coupling or phonons, as the bare bands' conductivity masses, averaged over each edge's carriers at 300 K", "program": "The DFT code and BoltzTraP2 26.3.1"}, "notes": ["A carrier's mass is the harmonic mean over directions.", "The distance to the next band is the least at one k-point, among the states within 0.1 eV of the edge.", "A density-of-states mass gives the effective density of states at 300 K, and can lie under the conductivity mass where a band isn't parabolic.", "Values are capped at 50 mₑ. A heavier mass is only rough, and the interpolation's noise can make it far too light.", "Coordinates of k are in the reciprocal axes of the conventional cell.", "The remaining notes are on the crystal's structure and ground state.", "In a crystal of molecules, the gap in r²SCAN+rVV10 was typically 35 to 45% narrower than by G₀W₀ in our tests."], "values": {"electron_mass_mₑ": 12, "electron_masses_by_direction_mₑ": {"along c": 4.8, "at 6° from b": 37, "at 5° from the normal to the bc plane": "over 50"}, "electron_density_of_states_mass_mₑ": 12, "effective_density_of_conduction_states_at_300_K_per_cm3": 1e+21, "conduction_bottom_at": "Γ", "distance_to_the_next_conduction_band_eV": 0.05, "hole_mass_mₑ": 33, "hole_masses_by_direction_mₑ": {"along a": 14, "along b": "over 50", "normal to the ab plane": "over 50"}, "hole_density_of_states_mass_mₑ": 13, "effective_density_of_valence_states_at_300_K_per_cm3": 1.2e+21, "valence_top_at": "zone-boundary point k = (0.5, 0, 0)", "distance_to_the_next_valence_band_eV": 0.04}, "structure": {"cell": {"a": 7.225, "b": 7.789, "c": 8.418, "alpha": 89.65, "beta": 106.69, "gamma": 90.89}, "sites": [["C", "2i", 0.0121, 0.2658, 0.363], ["C", "2i", 0.0795, 0.1726, 0.2301], ["C", "2i", 0.0809, 0.8366, 0.9286], ["C", "2i", 0.174, 0.8109, 0.6128], ["C", "2i", 0.2304, 0.7038, 0.4828], ["C", "2i", 0.267, 0.9108, 0.913], ["C", "2i", 0.3326, 0.8181, 0.7782], ["C", "2i", 0.4103, 0.7669, 0.4411], ["C", "2i", 0.4597, 0.6635, 0.3093], ["H", "2i", 0.0125, 0.5995, 0.6737], ["H", "2i", 0.1271, 0.2639, 0.4804], ["H", "2i", 0.1149, 0.0394, 0.269], ["H", "2i", 0.11, 0.7003, 0.3689], ["H", "2i", 0.1357, 0.3494, 0.9389], ["H", "2i", 0.1462, 0.9434, 0.5667], ["H", "2i", 0.2067, 0.235, 0.2092], ["H", "2i", 0.2405, 0.0457, 0.8767], ["H", "2i", 0.2515, 0.5711, 0.5272], ["H", "2i", 0.3083, 0.459, 0.0486], ["H", "2i", 0.3762, 0.906, 0.033], ["H", "2i", 0.3746, 0.6871, 0.819], ["H", "2i", 0.3593, 0.336, 0.8254], ["H", "2i", 0.3984, 0.901, 0.4002], ["H", "2i", 0.4614, 0.8847, 0.7643], ["H", "2i", 0.4626, 0.2382, 0.45], ["O", "2i", 0.0628, 0.7863, 0.0618], ["O", "2i", 0.2466, 0.422, 0.9344], ["O", "2i", 0.385, 0.5247, 0.2587], ["O", "2i", 0.403, 0.2624, 0.7434]], "relaxed_in": "r²SCAN+rVV10", "starting_structure": "a measured one from the Crystallography Open Database"}, "ground_state": {"method": "r²SCAN+rVV10", "program": "dft", "energy_above_hull_meV_per_atom": 95, "magnetic_order": "none"}, "notes_on_the_results": {"notes": ["The conduction band comes within 0.02 eV of its bottom at the zone-boundary point k = (0.5, 0, 0) too.", "Electrons, whose edge lies at Γ: 4.83 mₑ along c, 37.0 at 6° from b and 89 at 5° from the normal to the bc plane, with a harmonic mean of 12.2. Their band comes within 0.02 eV of that edge at the zone-boundary point k = (0.5, 0, 0), where the gap counts as direct. Their density-of-states mass, with all bands and valleys, is 11.7 mₑ. At the edge's own wavevector, the next band lies 0.20 eV higher. Among the states within 0.1 eV of the edge, that vertical distance falls to about 0.05 eV.", "Holes, whose edge lies at the zone-boundary point k = (0.5, 0, 0): 13.5 mₑ along a, 89 along b and 150 normal to the ab plane, with a harmonic mean of 32.6. Their density-of-states mass, with all bands and valleys, is 13.2 mₑ. At the edge's own wavevector, the next band lies 0.09 eV lower. Among the states within 0.1 eV of the edge, that vertical distance falls to about 0.04 eV.", "The remaining notes are on the crystal's structure and ground state.", "Its volume ends 6% smaller than in the measured structure from which it began. The calculation leaves out thermal and zero-point expansion."], "on_the_method": {"known_error": "We have no test on crystals of molecules or on bands as narrow as its electrons' and holes', whose masses depend strongly on the functional, and whose real carriers often hop as small polarons."}}, "run_times": {"this_property": ["r²SCAN+rVV10 single point with band energies, 4 runs (58 atoms, 24 k-points): from 12 s (bands at 61 k-points) to 33 s (bands at 320 k-points) on 16 vCPUs (AMD EPYC), summing to 1.8 min.", "BoltzTraP2, band interpolation and Boltzmann transport (58 atoms, 4 bands, 317 irreducible k-points): 3 s on 4 vCPUs (AMD EPYC).", "Together these used 29 vCPU-minutes."]}}